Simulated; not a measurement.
{"formula": "CaS", "space_group": "Fm-3m", "property": "surface energy and band edges", "of": {"face": "(2 1 0)", "termination": "CaS, with CaS at 1.27 Å beneath it as cut"}, "method": {"name": "r²SCAN on a slab, with HSE06 for the band edges that are marked so", "program": "dft", "known_error": "In our tests on ten faces, ionisation energies were on average 0.4 eV off in HSE06 and 0.8 in r²SCAN, and up to 1.1 and 1.7 too low (MgO), and seven faces' affinities 0.3 and 0.4 eV off on average, and up to 0.9 and 1.2; the surface energy is untested."}, "notes": ["The cut breaks 16.5 Ca–S (2.85 Å) bonds per nm², for the two new faces together.", "The slab is bare and stoichiometric. A learned potential (PET-OMat) chose its cut and starting positions, from which r²SCAN relaxed it, with its middle held. A reconstruction may have been missed.", "The remaining notes are on the crystal's structure and ground state.", "The gap in r²SCAN is typically 20 to 30% too narrow, by our tests."], "structure": {"cell": {"a": 5.696}, "sites": [["Ca", "4a", 0, 0, 0], ["S", "4b", 0.5, 0.5, 0.5]], "relaxed_in": "r²SCAN", "starting_structure": "a measured one from the Crystallography Open Database", "slab": {"atoms": 32, "thickness_A": 20.4, "surface_cell": {"a": 5.7, "b": 6.98, "gamma": 114.1}}}, "values": {"surface_energy_J_per_m2": 0.82, "ionisation_energy_eV": 5.11, "electron_affinity_eV": 2.31, "ionisation_energy_hse06_eV": 5.47, "electron_affinity_hse06_eV": 2.05, "gap_at_face_eV": 2.8, "tensile_surface_stress_averaged_over_directions_N_per_m": 0.5, "outer_atoms_move_out_from_slab_middle_A": {"Ca": -0.14, "S": 0.02}}, "ground_state": {"method": "r²SCAN", "program": "dft", "energy_above_hull_meV_per_atom": 0, "magnetic_order": "none"}, "notes_on_the_results": {"notes": ["Another cut of this face gives 0.85 J/m²."]}, "run_times": {"this_property": ["The learned potential PET-OMat, first guess at the structure, which DFT may not use (2 atoms): 7 s on 4 vCPUs (AMD EPYC).", "The learned potential PET-OMat, screening and relaxations of candidate slabs, 3 runs (at most 128 atoms): from 20 s (1 face) to 32 s (7 faces) on 16 vCPUs (AMD EPYC), summing to 77 s.", "r²SCAN relaxation in a fixed cell, 3 runs (cell with vacuum): from 12 s (10 atoms, 16 k-points, 3 steps) to 25 s (16 atoms, 12 k-points, 4 steps) on 4 vCPUs (AMD EPYC), summing to 52 s.", "r²SCAN relaxation in a fixed cell, 7 runs (cell with vacuum): from 11 s (22 atoms, 12 k-points, 4 steps) to 35 s (64 atoms, 6 k-points, 4 steps) on 16 vCPUs (AMD EPYC), summing to 2.1 min.", "r²SCAN single point, 16 runs: from 5 s (10 atoms, 9 k-points, cell with vacuum) to 53 s (32 atoms, 12 k-points, cell with vacuum) on 4 vCPUs (AMD EPYC), summing to 4.9 min.", "r²SCAN single point, 4 runs (cell with vacuum): from 13 s (32 atoms, 16 k-points) to 31 s (64 atoms, 8 k-points) on 16 vCPUs (AMD EPYC), summing to 85 s.", "r²SCAN single point with band energies, 3 runs: from 4 s (2 atoms, 6×6×6 k-mesh, bands at 1 k-point) to 22 s (14 atoms, 25 k-points, bands at 23 k-points, cell with vacuum) on 4 vCPUs (AMD EPYC), summing to 30 s.", "r²SCAN single point with band energies, 4 runs (cell with vacuum): from 17 s (22 atoms, 20 k-points, bands at 33 k-points) to 90 s (64 atoms, 8 k-points, bands at 18 k-points) on 16 vCPUs (AMD EPYC), summing to 3.1 min.", "HSE06 single point (2 atoms, 6×6×6 k-mesh): 16 s on 16 vCPUs (Intel Xeon).", "HSE06 single point, 5 runs (cell with vacuum): from 7 s (10 atoms, 9 k-points) to 47 s (48 atoms, 3 k-points) on 16 vCPUs (AMD EPYC), summing to 2.4 min.", "Together these used 3.2 vCPU-hours.", "These runs were for 5 cuts of its faces together."]}}